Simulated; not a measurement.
{"formula": "SrZnCo2F8", "space_group": "P2/m", "property": "refractive index and optical absorption", "method": {"name": "r²SCAN+U by independent particles, moved to HSE06's gap, without excitons, local fields, phonons or spin–orbit coupling", "program": "dft", "known_error": "We have no test on magnets, and in our tests on 54 other crystals with direct gaps over 1.2 eV, it missed the refractive index measured below the gap by 3% on average."}, "notes": ["In a magnet one shift for all transitions is crude, and those within an ion's own shell, which colour many such crystals, are missing.", "The onsets share the error of HSE06's gap. In our tests on 44 magnetic insulators of 3d metals, HSE06 missed the measured gap, mostly an edge of absorption, by 0.7 eV on average, and was usually too wide.", "The remaining notes are on the crystal's structure and ground state.", "In our tests on five chlorides and bromides, the gap in r²SCAN with a U was up to 1.5 eV too narrow. We have tested no fluoride, whose gap may be several eV too narrow.", "r²SCAN+U can choose the wrong magnetic order, or give one to a crystal that really has none."], "structure": {"cell": {"a": 4.836, "b": 6.668, "c": 4.927, "beta": 91.71}, "sites": [["Sr", "1a", 0, 0, 0], ["Zn", "1b", 0, 0.5, 0], ["Co", "2l", 0.5, 0.2643, 0.5], ["F", "2m", 0.3679, 0, 0.7004], ["F", "2n", 0.3194, 0.5, 0.7124], ["F", "4o", 0.1858, 0.2845, 0.2267]], "relaxed_in": "r²SCAN+U (U = 2.3 eV on Co)", "starting_structure": "a calculated one from the Alexandria database"}, "values": {"refractive_index_at_long_wavelengths": 1.51, "electronic_permittivity": 2.27, "refractive_index_at_589_nm": 1.52, "refractive_index_at_589_nm_by_polarisation": {"at 23° from a": 1.5, "at 25° from c": 1.52, "along b": 1.54}, "birefringence_at_long_wavelengths": 0.03, "birefringence_at_589_nm": 0.031, "abbe_number": 72, "onset_of_direct_absorption_at_1_per_μm_eV": 5.45, "onset_above_band_gap_eV": 0.44, "onset_of_direct_absorption_at_10_per_μm_eV": 7.19, "direct_absorption_at_589_nm_per_μm": 0, "efficiency_of_an_ideal_solar_cell_0.5_μm_thick_by_direct_absorption_percent": 0.0}, "ground_state": {"method": "r²SCAN+U", "program": "dft", "energy_above_hull_meV_per_atom": 75, "magnetic_order": "antiferromagnetic"}, "notes_on_the_results": {"notes": ["Every transition is moved up by 1.03 eV, which makes the least direct gap 5.01 eV, as in HSE06. That is also its band gap.", "The transition across r²SCAN+U's least direct gap is forbidden or nearly so: its Kane energy 2|p|²/m is under 0.01 eV. The first transition at that point whose mean Kane energy is 1 eV or more lies 2.85 eV higher.", "Direct absorption that is under 1 per μm, but can still matter in a thick piece, begins at the least direct gap of 5.01 eV.", "Some polarisation reaches 1 per μm at 5.16 eV, and each has done so by 6.26 eV. But they don't all reach it at once until 6.83 eV.", "Up to 12 eV, the mean ε₂, smoothed by 0.1 eV, has peaks of 1.2 at 8.4 eV and 1.4 at 9.6 eV."]}, "run_times": {"this_property": ["HSE06 single point with band energies (24 atoms, 16 k-points, bands at 1 k-point, spin-polarised): 43 s on 16 vCPUs (AMD EPYC).", "r²SCAN+U single point with independent-particle optics (24 atoms, 120 k-points, 60-point k-mesh for the optics, 212 bands, k·p interpolation between the k-points, spin-polarised): 81 s on 16 vCPUs (AMD EPYC).", "r²SCAN+U single point with independent-particle optics (24 atoms, 120 k-points, 1 k-point for the optics, 71 empty bands, spin-polarised): 44 s on 16 vCPUs (AMD EPYC).", "Together these used 45 vCPU-minutes."]}}